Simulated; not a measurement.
{"step": "Ru(chd)(CO)3* → Ru(CO)3* + chd*", "covered_by": "Al*, 24 in the cell, or 14.9 a nm²", "abbreviations": {"chd": "1,3-cyclohexadiene, C6H8"}, "face": "RuAl(100)", "about": "Part of a network of reactions for the thermal atomic layer deposition of RuAl on itself. The slab was cut from the crystal at rev-vdW-DF2's lattice (a = 2.993 Å), and is 8.8 Å thick, with its lowest 57% of atoms held and Al outermost. In rev-vdW-DF2 it had the lowest surface energy of 8 endings of 5 low-index faces that aren't polar, each in its smallest cell, at chemical potentials midway between those of the film's equilibria with its two neighbouring solids. In rev-vdW-DF2's tests of this slab with Cl, CO and an adatom, a finer k-mesh than the energies' moved an energy of adsorption by up to 0.02 eV (0.9%), a wider cell (where the site was the same) by 0.02 eV (0.9%), and more held layers by 0.02 eV (1.2%), where the percentages are of those energies' mean size.", "method": "Plane-wave PAW DFT in our DFT code. rev-vdW-DF2 made the structures and vibrations, from starts that learned potentials proposed, and r²SCAN+rVV10, optB88-vdW and RPBE are single points on those structures. optB88-vdW is close kin to rev-vdW-DF2, so their agreement shows little. RPBE has no dispersion, so it binds large fragments too weakly, to the slab and to each other. A star marks what is adsorbed. Energies are electronic, with no zero-point energy unless they say so. PET-MAD ran with D3 dispersion. The slab is Al72Ru54, with its lowest 72 atoms held, in a cell of 1.61 nm² by 30 Å, with a dipole correction. Its k-mesh is 2×2 shifted for structures and 3×3 for energies, which are extrapolated from a Gaussian smearing of 0.2 eV. Each energy had a search for lower electronic states. rev-vdW-DF2's also tested for a magnet, and the other methods have spin only where it found one. In a bond or a structure the slab's atoms are marked (s) and the layer's (l), and z is from the slab's highest atom under the layer alone. Atoms count as bonded within 1.22 times the sum of their covalent radii plus 0.1 Å, and hollows of different stacking aren't told apart. Wavenumbers are with the slab held still, so by the reduced mass the stretch of a bond to one of its atoms is too low, by up to about half where that atom is much the lighter. The layer is held still too, so the stretch of a heavy atom's bond to one of its light atoms can be several times too low. The layer serves as the surface. Its atoms stay near their places in the lowest arrangement found in which all touch the slab, and none of the slab's moves by over about 1.8 Å. Each energy is taken against that layer alone. Whatever the equation names is added to the whole layer. Whether such a layer would form, or last at a process's temperature, isn't tested here. Each reactant and product is at its lowest found, in a cell of its own with the whole layer.", "the_layer_alone_in_rev-vdW-DF2": {"copies_by_their_bonds": {"Al to 4 Al and 1 Ru": 12, "Al to 4 Al": 6, "no bond to the slab": 6}, "contacts_of_bonding_length_between_copies": {"Al–Al": 60}}, "search": "The learned potential PET-MAD began 32 scans, and refined the lowest. DFT tried 3 of its lowest paths, and a lower one may exist. Moves between sites are taken to be faster than the step.", "known_errors": ["Against 15 barriers of small molecules on Ru, Rh, Ir and NiAl, derived from measurements (three are those of functionals that match molecular beams, one of them RPBE), the mean absolute error was 0.41 eV (46% of the mean size) in rev-vdW-DF2, 0.50 (55%) in r²SCAN+rVV10, 0.35 (39%) in optB88-vdW and 0.16 (18%) in RPBE. On average rev-vdW-DF2 put the 7 from the gas 0.56 eV (77%) too low, the 5 splittings on the surface 0.29 eV (31%) too low and the 3 recombinations 0.28 eV (22%) too high. In rev-vdW-DF2, 29 differences between them of over 0.2 eV (0.87 on average) were 58% off, and 86% had the right sign. So rev-vdW-DF2 missed our pass mark (0.2 eV and 25%, with differences under 50% off and 85% right in sign). RPBE met it. Trends between faces are barely tested. No measured case had a halogen, a precursor or a large ligand, or was on Mo or a silicide.", "In all 26 whole reactions that were checked against tabulated enthalpies (of metal halides, carbonyls and RuO₄), all four methods put the way from the gaseous precursor to the film too far uphill, by a mean 1.6 to 1.9 eV a molecule (47% to 57% of the mean size). Their spread doesn't show this error, and how it's shared among the steps is unknown.", "That check is of clean faces. Among spectators only two values were checked, water's binding among O on Ru and CO's barrier to burning among O on Rh (with 0.44 of a layer, against the measured 0.5), and the mean absolute error was 0.18 eV (20% of the mean size) in rev-vdW-DF2, 0.33 (37%) in r²SCAN+rVV10, 0.18 (21%) in optB88-vdW and 0.27 (30%) in RPBE. These are too few for a pass.", "A lower arrangement may exist. A fragment that is no step's reactant has seldom had such a start.", "Of 161 random states and tops on covered faces, a search twice as long from another seed found one lower by over 0.1 eV for 29 (18%), by 1.12 eV at most, and only a higher one for 25. It found one for 1 of the 2 that had none.", "In 14 random cases with no spin in the narrower cells, VASP's r²SCAN+rVV10 gave the saddles' heights over their two ends within 0.008 eV of this program's on average (1.0% of their mean size), and 0.04 eV at worst."], "outcome": "The top is a saddle that was converged on DFT's forces, with a negative curvature along its mode. DFT relaxations from its two sides gave the structures before and after it. Those could stop at 0.05 eV/Å, so either may be a shelf and no true minimum. It's the highest point of a path of several stages, not all of which DFT followed. The reactants are still whole on both sides of this saddle, so it only changes how they're bound. A further search went on from there towards the products, and its top lies 0.69 eV lower in rev-vdW-DF2, though that is no converged saddle.", "top_above_the_reactants_eV": {"covered": {"rev-vdW-DF2": 0.4, "r²SCAN+rVV10": 0.28, "optB88-vdW": 0.35, "RPBE": 1.25, "range": "0.97 eV, 170% of their mean size (0.12 eV without RPBE)"}}, "top_above_the_free_molecule_eV": {"covered": {"rev-vdW-DF2": -0.64, "r²SCAN+rVV10": -1.0, "optB88-vdW": -0.88, "RPBE": 1.81, "range": "2.81 eV, 260% of their mean size (0.36 eV without RPBE)", "signs": "differ, but only by RPBE's"}}, "rates": {"about": "By transition-state theory, at kT/h over the highest in free energy of the top and the two sides, with no tunnelling, diffusion or count of equivalent paths. Where two fragments meet, a constant is per site, and is to be multiplied by both coverages. The adsorbate's atoms vibrate harmonically on a rigid slab, with imaginary modes and those under 50 cm⁻¹ raised to that, which understates the entropy of what is loosely bound. They leave out the layer's own vibrations and the entropy of its arrangements. The products apart have no energy here, so no rise to them is counted.", "°C": [200, 300, 400], "forward": {"rev-vdW-DF2_zero_point_change_to_the_top_eV": -0.07, "rev-vdW-DF2_prefactor_over_the_top_at_300_°C_per_s": "4.4e+11", "log10_rate_constant_per_s": {"rev-vdW-DF2": [8.1, 8.7, 9.2], "r²SCAN+rVV10": [9.3, 9.7, 10.0], "optB88-vdW": [8.6, 9.2, 9.5], "RPBE": [-1.0, 1.2, 2.8], "range": [10.3, 8.5, 7.2], "range_without_RPBE": [1.2, 1.0, 0.8]}}, "from_the_gas": {"about": "Of an ideal gas that is trapped at every collision, and then either leaves or takes this step, on 15 sites a nm².", "collisions_per_site_and_s_at_10_Pa": [5000.0, 4500.0, 4200.0], "log10_chance_per_collision": {"rev-vdW-DF2": [-0.7, -1.8, -2.6], "r²SCAN+rVV10": [0.0, 0.0, -0.2], "optB88-vdW": [0.0, -0.2, -0.9], "RPBE": [-26.7, -23.3, -20.9], "range": [26.7, 23.3, 20.7], "range_without_RPBE": [0.7, 1.8, 2.4]}}}, "in_rev-vdW-DF2": {"apart": {"Ru(chd)(CO)3*": "Ru to 1 Al; C to 3 Al; O to 2 Al"}, "along_the_path": {"before": {"eV_against_the_top_on_the_structures_mesh": -0.23, "parting_Ru1–C2_Å": 2.17, "bonded": "Ru to 2 Al; C to 4 Al; O to 2 Al; C to 3 Al; O to 1 Al"}, "top": {"eV_against_the_top_on_the_structures_mesh": 0.0, "parting_Ru1–C2_Å": 2.14, "bonded": "Ru to 2 Al; C to 4 Al; O to 2 Al; C to 3 Al; O to 1 Al"}, "after": {"eV_against_the_top_on_the_structures_mesh": -0.12, "parting_Ru1–C2_Å": 2.2, "bonded": "Ru to 2 Al; C to 5 Al; O to 2 Al; C to 3 Al; O to 1 Al"}}, "at_the_top": {"bonds_to_the_slab_Å": {"Ru1–Al(l)": [2.63, 2.81], "C16–Al(l)": [2.03, 2.04, 2.51], "C16–Al(s)": [2.1], "O17–Al(l)": [1.86, 1.9], "C20–Al(l)": [2.04, 2.12, 2.41], "O21–Al(l)": [1.8]}, "own_bonds_Å": {"Ru1–C2": 2.14, "Ru1–C4": 2.51, "C2–C4": 1.45, "C4–C6": 1.37, "C6–C8": 1.5, "C8–C11": 1.54, "Ru1–C14": 2.2, "C2–C14": 1.43, "C11–C14": 1.51, "Ru1–C16": 2.23, "C16–O17": 1.51, "Ru1–C18": 1.8, "C18–O19": 1.17, "Ru1–C20": 2.19, "C20–O21": 1.36}, "bader_charge_e": -4.89, "bader_charges_e": {"Ru1": 0.49, "C2": -0.11, "C4": -0.08, "C6": -0.05, "C8": 0.04, "C11": 0.06, "C14": -0.1, "C16": -1.59, "O17": -1.39, "C18": 0.84, "O19": -1.16, "C20": -0.69, "O21": -1.29}, "work_function_eV": {"the_layer_alone": 4.27, "with_it": 4.04}, "wavenumbers_cm-1": "29i 45 58 71 92 103 109 123 129 176 195 237 281 297 351 368 383 385 445 453 459 474 512 521 528 549 558 579 587 710 738 776 820 848 889 905 933 955 982 995 997 1061 1122 1143 1161 1226 1280 1312 1337 1399 1406 1412 1435 1540 1872 2865 2893 2917 3002 3034 3050 3053 3079", "structure_Å": "Ru1 0.00 0.00 4.05; C2 -0.93 0.72 5.84; H3 -0.83 1.80 6.01; C4 -2.16 0.18 5.32; H5 -2.90 0.87 4.88; C6 -2.40 -1.17 5.31; H7 -3.29 -1.54 4.80; C8 -1.53 -2.18 5.98; H9 -1.18 -2.91 5.23; H10 -2.16 -2.79 6.67; C11 -0.35 -1.58 6.75; H12 -0.63 -1.45 7.81; H13 0.51 -2.27 6.73; C14 0.08 -0.21 6.24; H15 0.98 0.19 6.70; C16 -0.66 -0.65 2.03; O17 -1.63 -1.69 2.55; C18 1.13 1.40 4.17; O19 1.81 2.31 4.46; C20 1.72 -1.33 3.86; O21 1.48 -2.51 4.49; Al(l) 1.34 -1.01 1.80; Al(l) -0.85 1.37 1.98; Al(s) -0.73 -0.88 -0.05; Al(l) -3.11 -1.02 1.63; Al(l) -0.93 -3.20 1.65; Al(l) 1.30 -3.56 3.04; Al(l) 3.62 -0.80 3.33"}}, "notes": ["Ru(chd)(CO)3* is bound differently on the clean face (Ru to 1 Al; C to 1 Al; O to 1 Al (×2)), so the two faces' values are of unlike states.", "The clean face's top is no saddle.", "The two faces' tops are bound in unlike ways, so their difference includes a change of path.", "In RPBE the reactant lies above the free molecule at this structure, so barriers and rates from that state mean little there."], "doubts": ["Some of these results are doubtful; see the notes after them."], "notes_on_the_results": {"doubts": ["Ru(chd)(CO)3* moves an atom of the slab or the layer by 0.76 Å, so it doesn't simply lie on the face as that was cut.", "The layer itself may not last. In rev-vdW-DF2 a structure of it in which a copy rose out of contact with the slab lay 0.27 eV lower, and was set aside."]}, "run_times": ["a search for a fragment's layers with the learned potential PET-MAD (162 atoms): 1,801 s on 16 vCPUs (AMD EPYC).", "anneals by molecular dynamics, and relaxations with a learned potential, and not DFT (150 atoms): 136 s on one shared H100.", "relaxations with a learned potential, and not DFT (150 atoms): 1 s on one shared H100.", "rev-vdW-DF2 relaxation of a slab in our DFT code, 4 runs (150 atoms): 68 to 233 s each on 16 vCPUs (AMD EPYC, Intel Xeon).", "rev-vdW-DF2 single point on a slab in our DFT code, with a search for lower electronic states, 4 runs (150 to 171 atoms): 82 to 1,101 s each on 16 vCPUs (AMD EPYC, Intel Xeon).", "a search for a fragment's poses with the learned potential PET-MAD (171 atoms): 1,985 s on 16 vCPUs (AMD EPYC).", "a search for a step's saddles with the learned potential PET-MAD, 2 runs (171 atoms): 1,247 to 3,437 s each on 16 vCPUs (Intel Xeon).", "rev-vdW-DF2 search for a saddle and its ends in our DFT code, with the learned potential PET-MAD choosing the steps, 2 runs (171 atoms): 2,676 to 4,167 s each on 16 vCPUs (AMD EPYC, Intel Xeon).", "r²SCAN+rVV10 single point on a slab in our DFT code, with a search for lower electronic states, 2 runs (150 to 171 atoms): 343 to 655 s each on 16 vCPUs (AMD EPYC, Intel Xeon).", "optB88-vdW single point on a slab in our DFT code, with a search for lower electronic states, 2 runs (150 to 171 atoms): 132 to 156 s each on 16 vCPUs (AMD EPYC, Intel Xeon).", "RPBE single point on a slab in our DFT code, with a search for lower electronic states, 2 runs (150 to 171 atoms): 90 to 173 s each on 16 vCPUs (Intel Xeon).", "rev-vdW-DF2 relaxation of a held top in our DFT code, with the learned potential PET-MAD choosing the steps (171 atoms): 128 s on 16 vCPUs (AMD EPYC).", "rev-vdW-DF2 force constants of an adsorbate by finite differences in our DFT code, 4 runs (171 atoms): 1,365 to 2,278 s each on 16 vCPUs (Intel Xeon)."]}